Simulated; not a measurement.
{"formula": "YAg(SeO4)2", "space_group": "R-3", "property": "dielectric response", "method": {"name": "r²SCAN perturbation theory, at 0 K", "program": "dft"}, "notes": ["The indices and the reflectance, at normal incidence, hold well below the gap and above the vibrations, and the polarisability is by Clausius and Mossotti's relation. A single permittivity is a mean over directions, and the single index and the reflectance follow from the mean electronic permittivity. The principal indices are listed lowest first, and the birefringence is their spread.", "Tensors have x along a and y in the plane of a and b, and a Born tensor is that of the atom at its site's listed position, with a row for each direction of the field. An element's sites are numbered in the structure's order.", "The listed frequencies are harmonic, at Γ and transverse, with each degenerate set given once, and a negative one is imaginary. Stability away from Γ wasn't calculated.", "The remaining notes are on the crystal's structure and ground state.", "r²SCAN puts Cu's and Ag's filled d levels too high, so such a compound's gap is typically 0.8 to 1.5 eV too narrow, and can close."], "caution": "Some of these results are doubtful; see the notes after them.", "values": {"static_permittivity": null, "electronic_permittivity": 3.22, "ionic_permittivity": null, "refractive_index": 1.79, "principal_refractive_indices": [1.787, 1.798, 1.798], "birefringence": 0.011, "reflectance_below_the_gap": 0.081, "electronic_polarisability_Å3_per_formula_unit": 17.0, "static_permittivity_tensor": null, "electronic_permittivity_tensor": [[3.23, 0, 0], [0, 3.23, 0], [0, 0, 3.19]], "born_charges_e": [{"site": "Ag", "mean": 1.49, "tensor": [[1.57, 0.05, 0], [-0.05, 1.57, 0], [0, 0, 1.33]]}, {"site": "Y", "mean": 4.25, "tensor": [[4.11, -0.71, 0], [0.71, 4.11, 0], [0, 0, 4.51]]}, {"site": "Se", "mean": 3.63, "tensor": [[3.7, 0.31, 0], [-0.31, 3.7, 0], [0, 0, 3.48]]}, {"site": "O1", "mean": -1.3, "tensor": [[-1.14, -0.03, 0], [0.03, -1.14, 0], [0, 0, -1.62]]}, {"site": "O2", "mean": -1.73, "tensor": [[-1.26, 0.23, -0.06], [0.2, -2.35, 0.83], [0.06, 0.68, -1.59]]}], "infrared_active_frequencies_cm-1": [-42, 28, 60, 141, 180, 297, 319, 376, 423, 818, 843, 931], "permittivity_that_each_adds": null, "other_optical_frequencies_cm-1": [117, 150, 167, 283, 348, 424, 426, 834, 866, 956], "highest_polar_longitudinal_frequency_cm-1": 970}, "structure": {"cell": {"a": 5.141, "c": 21.967}, "sites": [["Ag", "3a", 0, 0, 0], ["Y", "3b", 0, 0, 0.5], ["Se", "6c", 0, 0, 0.2552], ["O", "6c", 0, 0, 0.3287], ["O", "18f", -0.0066, 0.2972, 0.228]], "relaxed_in": "r²SCAN", "starting_structure": "a calculated one from the Alexandria database"}, "ground_state": {"method": "r²SCAN", "program": "dft", "energy_above_hull_meV_per_atom": 50, "magnetic_order": "none"}, "notes_on_the_results": {"notes": ["The static permittivity is too unsure to count as a result. A vibration at Γ is imaginary, at 42i cm⁻¹, so in r²SCAN the crystal would distort, unless zero-point motion or heat holds it. The ions' response holds only at a minimum. From the electrons and the real vibrations alone, the static permittivity would be 9.79 in the plane of a and b and 23.8 along c, with a mean of 14.5. That leaves out a polar vibration that came out imaginary or at zero, so a real crystal's value may be far higher for a field along that vibration's dipole.", "The lowest optical vibration's kinetic energy is 49% Ag and 39% O, and the highest one's 78% O and 22% Se.", "By site, the lowest vibration's kinetic energy is 49% Ag, 25% O1 and 14% O2.", "The structure's symmetry forbids piezoelectricity."], "on_the_method": {"known_error": "In our tests against measurements, in r²SCAN, electronic permittivities under 5, in transition metals' compounds, were typically 10% off (4 crystals)."}}, "run_times": {"this_property": ["r²SCAN DFPT Γ-point phonons, permittivity and Born charges with their ground state (12 atoms, 81 k-points, further k-points of its own for the field's response): 20 s on 16 vCPUs (Intel Xeon)."]}}